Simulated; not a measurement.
{"formula": "Mg4CdS5", "space_group": "I-4m2", "property": "point defect", "of": {"defect": "Cd on S's site", "site": ["S", "4f", 0, 0.5, 0.054]}, "method": {"name": "DD-RSH-CAM supercell at one k-point, with the atoms held where r²SCAN left them after a search in PBEsol, and corrected for its size", "program": "VASP 6.6.1, with our DFT code for the band gap and the permittivities, and pydefect 0.10.1 for the correction", "known_error": "This sort of defect wasn't checked systematically, but donors' levels deeper than 0.1 eV were 0.4 eV from measured ones on average, and anion vacancies' 0.2 eV."}, "notes": ["The remaining notes are on the crystal's structure and ground state.", "The gap in r²SCAN is typically 20 to 30% too narrow, by our tests."], "caution": "Some of these results are doubtful; see the notes after them.", "values": {"host_band_gap_eV": 4.72, "stable_charges": [4, 3, 2, 1, 0, -1], "transition_levels": [{"charges": "+4/+3", "above_valence_band_eV": 0.62, "below_conduction_band_eV": 4.1}, {"charges": "+3/+2", "above_valence_band_eV": 0.96, "below_conduction_band_eV": 3.77}, {"charges": "+2/+1", "above_valence_band_eV": 2.93, "below_conduction_band_eV": 1.8}, {"charges": "+1/0", "above_valence_band_eV": 3.26, "below_conduction_band_eV": 1.47}, {"charges": "0/-1", "above_valence_band_eV": 4.31, "below_conduction_band_eV": 0.41}]}, "structure": {"cell": {"a": 4.037, "c": 28.479}, "sites": [["Mg", "4e", 0, 0, 0.2009], ["Mg", "4e", 0, 0, 0.3974], ["Cd", "2a", 0, 0, 0], ["S", "2c", 0, 0.5, 0.25], ["S", "4f", 0, 0.5, 0.054], ["S", "4f", 0, 0.5, 0.6518]], "relaxed_in": "r²SCAN", "starting_structure": "a calculated one, made by putting other elements into a structure from the Materials Project or the Crystallography Open Database and relaxing it with the learned potential PET-OMat"}, "ground_state": {"method": "r²SCAN", "program": "our DFT code", "energy_above_hull_meV_per_atom": 27, "magnetic_order": "none"}, "notes_on_the_results": {"notes": ["Charges from +4 to −4 were calculated, in a supercell of 90 atoms whose images lie 12.1 Å apart. There, at one mean-value k-point, away from Γ, VASP relaxed 31 defect structures with PBEsol, and then, with r²SCAN, the best at each charge that the defect held. A relaxation stops, often at its first step in the second functional, once it is predicted to gain under 4 meV more in the first or 8 meV in the second, and that gain is counted. One that runs out of steps may have up to 50 meV left. The size correction (after Kumagai and Oba) uses a static permittivity of 6.7 to 6.8 by axis. Of three sites it is on the one that is lowest at a charge of −4, by 1.34 and 1.36 eV in PBEsol. Its other charges were started only there, and on another site its levels may differ.", "VASP then ran DD-RSH-CAM on seven of the defect's structures and on the perfect cell, with the atoms held. Those are the states that were stable in r²SCAN or might become so, and the hybrid hasn't tested any other charge. The valence-band top is the perfect cell's highest level, moved by r²SCAN's step from its k-point to the true top, and the gap of 4.7 eV is DD-RSH-CAM's by our DFT code. DD-RSH-CAM's share of exact exchange falls from 100% at short range to 25% at long range, which is the inverse of the crystal's electronic permittivity, and is half way between at 0.4 Å.", "As the Fermi level rises through the gap, the defect's charge goes from +4 to +3, then +2, then +1, then 0, then −1. (+4/+3) lies 0.62 eV above the valence-band top and 4.10 eV below the conduction-band bottom. (+3/+2) lies 0.96 eV above the valence-band top and 3.77 eV below the conduction-band bottom. (+2/+1) lies 2.93 eV above the valence-band top and 1.80 eV below the conduction-band bottom. (+1/0) lies 3.26 eV above the valence-band top and 1.47 eV below the conduction-band bottom. (0/−1) lies 4.31 eV above the valence-band top and 0.41 eV below the conduction-band bottom.", "Counting from the valence-band top, the study from r²SCAN's energies, in HSE06's gap of 3.7 eV, has (+3/+2) at 0.17 eV; (+2/+1) at 2.20 eV; (+1/0) at 2.46 eV; (0/−1) at 3.58 eV. That puts (+3/+2) 3.57 eV, (+2/+1) 1.54 eV, (+1/0) 1.28 eV and (0/−1) 0.16 eV below HSE06's conduction-band bottom.", "At a charge of −1, with one unpaired electron and 33% of the atoms' spin on one Cd, it has 2 Mg at 2.62 Å and 2 Cd at 2.73 Å, where S had 2 Mg at 2.45 Å and 2 Cd at 2.54 Å, and lies 0.5 Å off the site. At a charge of 0, it has 2 Mg at 2.76 Å and 2 Cd at 2.83 Å, where S had 2 Mg at 2.45 Å and 2 Cd at 2.54 Å, and lies 0.5 Å off the site. At a charge of +1, with one unpaired electron and 43% of the atoms' spin on two Cd, it has 2 Cd at 2.85 to 2.88 Å and 2 Mg at 2.89 to 2.92 Å, where S had 2 Mg at 2.45 Å and 2 Cd at 2.54 Å. At a charge of +2, it has 3 S at 2.82 to 2.95 Å, 2 Cd at 2.83 Å and 1 Mg at 2.92 Å, where S had 2 Mg at 2.45 Å and 2 Cd at 2.54 Å (of which 1 Mg is now 4.54 Å away), and lies 1.7 Å off the site. At a charge of +3, with one unpaired electron and 43% of the atoms' spin on one Cd, it has 3 S at 2.65 to 2.68 Å, 2 Cd at 3.04 Å and 1 Mg at 3.22 Å, where S had 2 Mg at 2.45 Å and 2 Cd at 2.54 Å (of which 1 Mg is now 5.05 Å away), and lies 2.1 Å off the site.", "At a charge of +3 it has moved so far that it is really an interstitial beside a vacancy. Only the nearest neighbours are listed, so longer bonds may be left out.", "The remaining notes are on the crystal's structure and ground state.", "Another structure of this formula, one from Alexandria in space group P3m1, lies 6 meV per atom below the crystal."]}, "run_times": {"this_property": ["Our DFT code, r²SCAN DFPT permittivity and Born charges with their ground state (10 atoms, 49 k-points, further k-points of its own for the field's response): 43 s on 4 vCPUs (AMD EPYC).", "Our DFT code, RPA@r²SCAN dielectric matrix at one q-point with its ground state (10 atoms, 9 k-points, 968 empty bands, 150 eV screening cutoff): 48 s on 16 vCPUs (AMD EPYC).", "Our DFT code, DD-RSH-CAM single point (10 atoms, 25 k-points): 28 s on 16 vCPUs (AMD EPYC).", "Our DFT code, r²SCAN single point (10 atoms, 49 k-points): 7 s on 4 vCPUs (AMD EPYC).", "Our DFT code, HSE06 single point (10 atoms, 25 k-points): 17 s on 16 vCPUs (AMD EPYC).", "Our DFT code, r²SCAN single point with band energies (10 atoms, 81 k-points, bands at 4 k-points): 8 s on 4 vCPUs (AMD EPYC).", "Our DFT code, r²SCAN DFPT Γ-point phonons, permittivity and Born charges with their ground state (10 atoms, 49 k-points, further k-points of its own for the field's response): 24 s on 16 vCPUs (AMD EPYC).", "pydefect, finite-size charge corrections, 40 runs: 2 to 4 s each on 4 vCPUs, summing to 1.7 min.", "Its runs, timed or not, include those on the perfect crystal, and the semilocal search for the defect's structures."]}}